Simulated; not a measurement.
{"series": "A free film of monoclinic (P2₁/c) HfO2 with (110) faces, 8 layers of cations thick, at its crystal's own lattice, with n × (NH3 taken up) on each face of the cell", "what_changes": "the number n", "about": "These values are gathered from the members' own records, and the series may have further members that aren't given here. A pair of members is compared in the methods that have both. The methods disagree on it if two put it in opposite orders, each by more than any stated margin, and it's otherwise too close to tell if one is within that margin. Signs are counted likewise. A percentage is null where the mean size is within the margin. Agreement between methods doesn't show that they're right.", "quantities": [{"quantity": "the mean surface energy of its two faces, against free NH3 at 0 K, in J/m²", "methods_and_checks": ["Single points, in VASP unless another code is named, on r²SCAN+rVV10 structures that the learned potential PET-MAD searched, at 0 K with static nuclei. One-shot HSE06 is HSE06's energy and levels on r²SCAN+rVV10's orbitals, without self-consistency. r²SCAN+rVV10's adsorption energies of water, with no vibrations, against 10 heats measured on oxides' powders: 39% off on average (our mark is 25%), and 10 are too large in size; the changes between them are 59% off (mark 50%), and 26 of 33 go the right way. This missed our marks. r²SCAN+rVV10's adsorption energies of water and ammonia, with no vibrations, against 6 from thermal desorption off single faces of TiO2 and MgO: 24% off on average (our mark is 25%), and 5 are too large in size; the changes between them are 40% off (mark 50%), and 6 of 6 go the right way. This met our marks. r²SCAN+rVV10's surface energies with water, against 7 measured on powders: 62% off on average (our mark is 25%), and 0 are too large in size; the changes between them are 92% off (mark 50%), and 13 of 17 go the right way. This missed our marks. A search with twice the effort, from another seed, found a lower form, by over 0.02 J/m², in 3 of 34 films with an ending or moved ions that keep their phase. The largest gain was 0.09 J/m², or 8% of their mean surface energy. The records give the forms so found, but a film with no such start may have missed as much."], "members": [{"member": "n = 1", "note": "The first empty level of the film lies so near the vacuum's that it may be a state of the vacuum.", "r²SCAN+rVV10": 1.194, "r²SCAN": 1.026, "PBEsol": 0.884, "LDA": 0.918, "one-shot HSE06": 0.944}, {"member": "n = 3", "note": "Some of its molecules are on no cation, and its levels depend on how those are turned, so they aren't compared.", "r²SCAN+rVV10": 0.353, "r²SCAN": 0.317, "PBEsol": 0.211, "LDA": 0.012, "one-shot HSE06": 0.344}], "agreement": {"margin": 0.02, "all methods": {"on_each_member's_sign": {"agree": 1, "disagree": 0, "too_close_to_tell": 1}, "on_each_pair's_order": {"agree": 1, "disagree": 0}}, "r²SCAN against r²SCAN+rVV10": {"on_each_member's_sign": {"agree": 2, "disagree": 0}, "on_each_pair's_order": {"agree": 1, "disagree": 0}, "mean_difference": -0.102, "mean_absolute_difference_as_percent_of_the_mean_size": 13.2, "mean_absolute_difference_in_changes_between_members_as_percent_of_their_mean_size": 15.7}, "PBEsol against r²SCAN+rVV10": {"on_each_member's_sign": {"agree": 2, "disagree": 0}, "on_each_pair's_order": {"agree": 1, "disagree": 0}, "mean_difference": -0.226, "mean_absolute_difference_as_percent_of_the_mean_size": 29.2, "mean_absolute_difference_in_changes_between_members_as_percent_of_their_mean_size": 20.0}, "LDA against r²SCAN+rVV10": {"on_each_member's_sign": {"agree": 1, "disagree": 0, "too_close_to_tell": 1}, "on_each_pair's_order": {"agree": 1, "disagree": 0}, "mean_difference": -0.308, "mean_absolute_difference_as_percent_of_the_mean_size": 39.9, "mean_absolute_difference_in_changes_between_members_as_percent_of_their_mean_size": 7.7}, "one-shot HSE06 against r²SCAN+rVV10": {"on_each_member's_sign": {"agree": 2, "disagree": 0}, "on_each_pair's_order": {"agree": 1, "disagree": 0}, "mean_difference": -0.13, "mean_absolute_difference_as_percent_of_the_mean_size": 16.7, "mean_absolute_difference_in_changes_between_members_as_percent_of_their_mean_size": 28.7}}}, {"quantity": "the film's energy over the compound's usual crystal, against free NH3 at 0 K, in meV per cation", "methods_and_checks": ["Single points, in VASP unless another code is named, on r²SCAN+rVV10 structures that the learned potential PET-MAD searched, at 0 K with static nuclei. One-shot HSE06 is HSE06's energy and levels on r²SCAN+rVV10's orbitals, without self-consistency. r²SCAN+rVV10's adsorption energies of water, with no vibrations, against 10 heats measured on oxides' powders: 39% off on average (our mark is 25%), and 10 are too large in size; the changes between them are 59% off (mark 50%), and 26 of 33 go the right way. This missed our marks. r²SCAN+rVV10's adsorption energies of water and ammonia, with no vibrations, against 6 from thermal desorption off single faces of TiO2 and MgO: 24% off on average (our mark is 25%), and 5 are too large in size; the changes between them are 40% off (mark 50%), and 6 of 6 go the right way. This met our marks. r²SCAN+rVV10's surface energies with water, against 7 measured on powders: 62% off on average (our mark is 25%), and 0 are too large in size; the changes between them are 92% off (mark 50%), and 13 of 17 go the right way. This missed our marks. A search with twice the effort, from another seed, found a lower form, by over 0.02 J/m², in 3 of 34 films with an ending or moved ions that keep their phase. The largest gain was 0.09 J/m², or 8% of their mean surface energy. The records give the forms so found, but a film with no such start may have missed as much."], "members": [{"member": "n = 1", "note": "The first empty level of the film lies so near the vacuum's that it may be a state of the vacuum.", "r²SCAN+rVV10": 352.9, "r²SCAN": 303.1, "PBEsol": 261.1, "LDA": 271.2, "one-shot HSE06": 279.0}, {"member": "n = 3", "note": "Some of its molecules are on no cation, and its levels depend on how those are turned, so they aren't compared.", "r²SCAN+rVV10": 104.4, "r²SCAN": 93.7, "PBEsol": 62.4, "LDA": 3.5, "one-shot HSE06": 101.7}], "agreement": {"margin": 3.0, "all methods": {"on_each_member's_sign": {"agree": 2, "disagree": 0}, "on_each_pair's_order": {"agree": 1, "disagree": 0}}, "r²SCAN against r²SCAN+rVV10": {"on_each_member's_sign": {"agree": 2, "disagree": 0}, "on_each_pair's_order": {"agree": 1, "disagree": 0}, "mean_difference": -30.2, "mean_absolute_difference_as_percent_of_the_mean_size": 13.2, "mean_absolute_difference_in_changes_between_members_as_percent_of_their_mean_size": 15.7}, "PBEsol against r²SCAN+rVV10": {"on_each_member's_sign": {"agree": 2, "disagree": 0}, "on_each_pair's_order": {"agree": 1, "disagree": 0}, "mean_difference": -66.9, "mean_absolute_difference_as_percent_of_the_mean_size": 29.3, "mean_absolute_difference_in_changes_between_members_as_percent_of_their_mean_size": 20.0}, "LDA against r²SCAN+rVV10": {"on_each_member's_sign": {"agree": 2, "disagree": 0}, "on_each_pair's_order": {"agree": 1, "disagree": 0}, "mean_difference": -91.3, "mean_absolute_difference_as_percent_of_the_mean_size": 39.9, "mean_absolute_difference_in_changes_between_members_as_percent_of_their_mean_size": 7.7}, "one-shot HSE06 against r²SCAN+rVV10": {"on_each_member's_sign": {"agree": 2, "disagree": 0}, "on_each_pair's_order": {"agree": 1, "disagree": 0}, "mean_difference": -38.3, "mean_absolute_difference_as_percent_of_the_mean_size": 16.8, "mean_absolute_difference_in_changes_between_members_as_percent_of_their_mean_size": 28.7}}}, {"quantity": "the energy of the change from the bare film, against free NH3 at 0 K, in eV for each (NH3 taken up)", "methods_and_checks": ["Single points, in VASP unless another code is named, on r²SCAN+rVV10 structures that the learned potential PET-MAD searched, at 0 K with static nuclei. One-shot HSE06 is HSE06's energy and levels on r²SCAN+rVV10's orbitals, without self-consistency. r²SCAN+rVV10's adsorption energies of water, with no vibrations, against 10 heats measured on oxides' powders: 39% off on average (our mark is 25%), and 10 are too large in size; the changes between them are 59% off (mark 50%), and 26 of 33 go the right way. This missed our marks. r²SCAN+rVV10's adsorption energies of water and ammonia, with no vibrations, against 6 from thermal desorption off single faces of TiO2 and MgO: 24% off on average (our mark is 25%), and 5 are too large in size; the changes between them are 40% off (mark 50%), and 6 of 6 go the right way. This met our marks. r²SCAN+rVV10's surface energies with water, against 7 measured on powders: 62% off on average (our mark is 25%), and 0 are too large in size; the changes between them are 92% off (mark 50%), and 13 of 17 go the right way. This missed our marks. A search with twice the effort, from another seed, found a lower form, by over 0.02 J/m², in 3 of 34 films with an ending or moved ions that keep their phase. The largest gain was 0.09 J/m², or 8% of their mean surface energy. The records give the forms so found, but a film with no such start may have missed as much."], "members": [{"member": "n = 1", "note": "The first empty level of the film lies so near the vacuum's that it may be a state of the vacuum.", "r²SCAN+rVV10": -1.669, "r²SCAN": -1.505, "PBEsol": -1.528, "LDA": -1.894, "one-shot HSE06": -1.351}, {"member": "n = 3", "note": "Some of its molecules are on no cation, and its levels depend on how those are turned, so they aren't compared.", "r²SCAN+rVV10": -1.219, "r²SCAN": -1.06, "PBEsol": -1.039, "LDA": -1.345, "one-shot HSE06": -0.923}], "agreement": {"margin": 0.03, "all methods": {"on_each_member's_sign": {"agree": 2, "disagree": 0}, "on_each_pair's_order": {"agree": 1, "disagree": 0}}, "r²SCAN against r²SCAN+rVV10": {"on_each_member's_sign": {"agree": 2, "disagree": 0}, "on_each_pair's_order": {"agree": 1, "disagree": 0}, "mean_difference": 0.162, "mean_absolute_difference_as_percent_of_the_mean_size": 11.2, "mean_absolute_difference_in_changes_between_members_as_percent_of_their_mean_size": 1.1}, "PBEsol against r²SCAN+rVV10": {"on_each_member's_sign": {"agree": 2, "disagree": 0}, "on_each_pair's_order": {"agree": 1, "disagree": 0}, "mean_difference": 0.161, "mean_absolute_difference_as_percent_of_the_mean_size": 11.1, "mean_absolute_difference_in_changes_between_members_as_percent_of_their_mean_size": 8.7}, "LDA against r²SCAN+rVV10": {"on_each_member's_sign": {"agree": 2, "disagree": 0}, "on_each_pair's_order": {"agree": 1, "disagree": 0}, "mean_difference": -0.175, "mean_absolute_difference_as_percent_of_the_mean_size": 12.2, "mean_absolute_difference_in_changes_between_members_as_percent_of_their_mean_size": 22.0}, "one-shot HSE06 against r²SCAN+rVV10": {"on_each_member's_sign": {"agree": 2, "disagree": 0}, "on_each_pair's_order": {"agree": 1, "disagree": 0}, "mean_difference": 0.307, "mean_absolute_difference_as_percent_of_the_mean_size": 21.3, "mean_absolute_difference_in_changes_between_members_as_percent_of_their_mean_size": 4.9}}}, {"quantity": "the mean surface stress, in N/m", "methods_and_checks": ["Single points, in VASP unless another code is named, on r²SCAN+rVV10 structures that the learned potential PET-MAD searched, at 0 K with static nuclei. One-shot HSE06 is HSE06's energy and levels on r²SCAN+rVV10's orbitals, without self-consistency. It hasn't been checked against measurements. A search with twice the effort, from another seed, found a lower form, by over 0.02 J/m², in 3 of 34 films with an ending or moved ions that keep their phase. The largest gain was 0.09 J/m², or 8% of their mean surface energy. The records give the forms so found, but a film with no such start may have missed as much."], "members": [{"member": "n = 1", "note": "The first empty level of the film lies so near the vacuum's that it may be a state of the vacuum.", "r²SCAN+rVV10": -0.77}, {"member": "n = 3", "note": "Some of its molecules are on no cation, and its levels depend on how those are turned, so they aren't compared.", "r²SCAN+rVV10": -0.01}]}]}